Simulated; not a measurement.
{"formula": "TaMn2FeC", "space_group": "P4/mmm", "property": "electric field gradients and quadrupole couplings", "method": {"name": "r²SCAN", "program": "dft", "known_error": "In our tests on 74 crystals, none a known magnet or with a U, 83 quadrupole couplings lay typically 10% from the measured ones, but small ones can be far off, and in four salts with nearly degenerate d orbitals Fe's Mössbauer splittings were mostly 1.6 to 3 times too large."}, "notes": ["The gradients are for atoms at rest. Vzz is the tensor's principal value of largest size. A coupling is the size of eQVzz/h, for the isotope's tabulated quadrupole moment Q (Stone, IAEA, INDC(NDS)-0833, 2021).", "Spin–orbit coupling is left out, which can move the gradients at and beside Ta. In our tests it moved some heavy elements' by next to nothing, and Bi's in Bi₂Se₃ by over half.", "The gradients are those of the magnetic state, whose order, uneven filling of the orbitals or slight distortion can give a site a gradient or an asymmetry that the structure's symmetry forbids. Where it makes a site's atoms differ, the largest is given. An NQR line leaves out the hyperfine field of that order, which would split it.", "The remaining notes are on the crystal's structure and ground state.", "r²SCAN puts the magnetic metals Cr, Fe and Co too low in energy beside many of their compounds, so one that has been made can seem unstable, most of all where that element is among its competing phases.", "r²SCAN can give a metal moments that are too large, or that the real one lacks, and can choose the wrong order."], "caution": "Some of these results are doubtful; see the notes after them.", "structure": {"cell": {"a": 3.819, "c": 3.842}, "sites": [["Ta", "1a", 0, 0, 0], ["Mn", "2e", 0, 0.5, 0.5], ["Fe", "1c", 0.5, 0.5, 0], ["C", "1d", 0.5, 0.5, 0.5]], "relaxed_in": "r²SCAN", "starting_structure": "a calculated one from the Alexandria database"}, "values": {"sites": {"Ta": {"Vzz_1e21_V_per_m2": -2.17, "asymmetry": 0.0, "isotope": "181Ta", "quadrupole_coupling_size_MHz": 167, "highest_NQR_line_MHz": 35.7}, "Mn": {"Vzz_1e21_V_per_m2": -2.82, "asymmetry": 0.02, "Vzz_axis": "at right angles to c (towards a neighbouring C)", "isotope": "55Mn", "quadrupole_coupling_size_MHz": 22.5, "highest_NQR_line_MHz": 6.74}, "Fe": {"Vzz_1e21_V_per_m2": -1.9, "asymmetry": 0.0}, "C": {"Vzz_1e21_V_per_m2": 0.56, "asymmetry": 0.0}}}, "ground_state": {"method": "r²SCAN", "program": "dft", "energy_above_hull_meV_per_atom": 287, "magnetic_order": "ferrimagnetic"}, "notes_on_the_results": {"notes": ["Among the atoms of Mn, Vzz lies along 2 different directions.", "By Löwdin's projections, Mn's d orbitals hold 5.92 electrons, and dxy + dx²−y² − (dxz + dyz)/2 − dz² is +0.28, with z along the axis of Vzz. These counts move charge from anions to cations, so they compare only between sites with like neighbours, and to about 0.03 electron. A positive imbalance makes Vzz more positive, but uneven p orbitals, which aren't counted, often outweigh it.", "At Ta, Fe and C, a coarser mesh of k-points may change the gradient by up to a quarter, or by 0.04 × 10²¹ V/m² where it is small."]}, "run_times": {"this_property": ["r²SCAN single point with electric field gradients (5 atoms, 6,750 k-points, spin-polarised): 36 s on 16 vCPUs (AMD EPYC).", "r²SCAN single point with electric field gradients (5 atoms, 3,168 k-points, spin-polarised): 2.4 min on 4 vCPUs (Intel Xeon).", "r²SCAN single point (5 atoms, 1,458 k-points, spin-polarised): 1.7 min on 4 vCPUs (Intel Xeon).", "Together these used 26 vCPU-minutes."]}}